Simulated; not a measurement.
{"reaction": "MnH(CO)5 → MnH(CO)4 + CO", "what": "Loss of CO from pentacarbonylhydridomanganese as a neutral molecule, in the gas", "ligands": {"CO": "carbonyl"}, "about": "Each species is calculated as one uncharged molecule in vacuum, in its lowest form found, whatever its form in a real solid, liquid or vapour. Molecules are chosen to fill series, and some have never been made.", "series": ["Loss of CO from Mn(CO)5Z as a neutral molecule, in the gas"], "method": {"program": "The DFT code, in Gaussian basis sets, with all electrons and scalar relativity (X2C).", "structures": "Shapes, conformers and spins were searched with the learned potential OrbMol-v2. The lowest few of each spin were then relaxed in PBE0-D3(BJ), which also gave the harmonic vibrations. That used x2c-TZVPPall on C and H, and the energies' basis on other atoms.", "energies": "Single points on those structures, each with a search for lower electronic states, in x2c-TZVPPall (quadruple zeta from K on) with added diffuse functions, and with no counterpoise correction. Open shells are unrestricted, and so is a singlet where that lowers it. Each species has the spin that is lowest in ωB97M-V, which is the main method. ωB97M(2) is a double hybrid. Its second-order term can fail badly for a partly filled d shell, above all in the first row.", "CCSD(T)": "On restricted Hartree–Fock orbitals, in x2c-TZVPPall, plus MP2's change on going to x2c-QZVPPall with added diffuse functions. Hf to Hg instead have cc-pwCVTZ-PP and cc-pwCVQZ-PP, with core potentials. The valence is correlated, with any shells just under it, and the rest is frozen. It isn't extrapolated to a complete basis.", "thermal_terms": "An ideal gas at 1 bar, of rigid rotors with PBE0-D3(BJ)'s unscaled harmonic vibrations. The entropy of modes under about 100 cm⁻¹ is damped by Grimme's formula. Only one conformer counts, so entropies and free energies of floppy molecules are rough. All the methods share these terms, and the spin–orbit shift.", "charges_and_bond_orders": "Intrinsic charges and spin populations come from the DFT code's own form of intrinsic atomic orbitals, and bond orders are Wiberg–Mayer indices in similar orbitals.", "spin_orbit_coupling": "Only degenerate radicals' first-order lowering is counted, from their PBE0 orbitals, or for a free atom from the DFT code's built-in PBE atom."}, "check_against_measurements": "On 25 measured binding enthalpies of neutral ligands (mostly CO on transition metals, and amines and ethers on group 13), ωB97M-V is off by a mean of 13 kJ/mol (12%), and misses the marks that were set beforehand. Its changes between like molecules are 52% off, and 23 of the 27 clear ones have the right sign. The other methods' mean errors are PBE0-D3(BJ) 14% (a miss), r²SCAN-D4 17% (a miss), ωB97M(2) 27% (a miss), CCSD(T) 9.9% on 18. CCSD(T)'s leaves out 2 cases with a free Cu atom or opposed spins, withheld by a rule made after this check showed that such values can be far off.", "check_of_the_search": "Of 139 random reactions that were searched again, with 2.5 times the effort and other random starts, 0 of 263 species and 2 of 32 saddles came out over 4 kJ/mol lower. The largest fall in a barrier was 41 kJ/mol (13%). The reaction enthalpies moved by a mean of 0.1 kJ/mol (0.04%). That leaves out 1 whose repeat hadn't ended.", "doubts": ["Some of these results are doubtful; see the notes after them."], "products_less_reactants": {"enthalpy_at_298_K_kJ_per_mol": {"ωB97M-V": 168.4, "PBE0-D3(BJ)": 190.0, "r²SCAN-D4": 202.3, "ωB97M(2)": 214.4, "CCSD(T)": 188.3}, "agreement": "The 5 values agree on its sign. They span 46 kJ/mol, or 27% of ωB97M-V's.", "its_parts_kJ_per_mol": {"ωB97M-V electronic energy": 177.1, "spin–orbit shift": 0.0, "PBE0-D3(BJ) zero-point energy": -12.1, "heating to 298 K": 3.4}, "PBE0-D3(BJ)_entropy_at_298_K_J_per_mol_K": 170, "ωB97M-V_Gibbs_energy_at_1_bar_kJ_per_mol": {"298 K": 118, "500 K": 82, "700 K": 47}, "D3(BJ)_dispersion's_part_of_PBE0's_value_kJ_per_mol": 5.4}, "the_broken_bond_in_PBE0-D3(BJ)": {"ligand": "CO", "distances_Å": {"Mn–C": 1.829}, "bond_order": 0.76, "relaxed_force_constant_N_per_m": 269, "ligand's_intrinsic_charge_e": -0.04, "ligand's_Bader_charge_e": -0.14, "electronic_energy_to_part_the_unrelaxed_fragments_kJ_per_mol": 207, "their_relaxation_afterwards_kJ_per_mol": {"the rest": -8, "the ligand": -1}}, "ceilings_on_the_rate": {"method": "A rough ceiling, as no path was searched: the equilibrium constant, times the rate at which the two products would rejoin if every collision of hard spheres 5 Å across did so, and at most kT/h. A barrier to rejoining, a change of spin or the need to line up makes the real rate lower, perhaps by powers of ten. It's the forward rate alone, in the high-pressure limit, so a small molecule at a reactor's pressure can be far slower, and a surface far faster. The rates aren't checked against measurements, and an error of 10 kJ/mol changes one 8-fold at 300 °C. The methods share their entropies, whose error can be tenfold too, and isn't in the spread.", "200 °C": {"log10_of_the_rate_per_s": {"ωB97M-V": 0.3, "PBE0-D3(BJ)": -2.1, "r²SCAN-D4": -3.5, "ωB97M(2)": -4.8, "CCSD(T)": -1.9}, "spread_across_methods_in_powers_of_ten": 5.1, "in_ωB97M-V": {"set_by": "the products' parting", "ΔH_kJ_per_mol": 168, "log10_of_the_prefactor_of_exp(−ΔH/RT)_per_s": 18.8}}, "300 °C": {"log10_of_the_rate_per_s": {"ωB97M-V": 3.5, "PBE0-D3(BJ)": 1.5, "r²SCAN-D4": 0.4, "ωB97M(2)": -0.7, "CCSD(T)": 1.7}, "spread_across_methods_in_powers_of_ten": 4.2, "in_ωB97M-V": {"set_by": "the products' parting", "ΔH_kJ_per_mol": 167, "log10_of_the_prefactor_of_exp(−ΔH/RT)_per_s": 18.7}}, "400 °C": {"log10_of_the_rate_per_s": {"ωB97M-V": 5.8, "PBE0-D3(BJ)": 4.1, "r²SCAN-D4": 3.1, "ωB97M(2)": 2.2, "CCSD(T)": 4.2}, "spread_across_methods_in_powers_of_ten": 3.6, "in_ωB97M-V": {"set_by": "the products' parting", "ΔH_kJ_per_mol": 166, "log10_of_the_prefactor_of_exp(−ΔH/RT)_per_s": 18.7}}}, "species": [{"species": "MnH(CO)5", "name": "pentacarbonylhydridomanganese", "formula": "C5HMnO5", "spin": "singlet", "spins_tried": ["singlet", "triplet", "quintet"], "starts_relaxed": {"by the learned potential": 26, "by DFT, until clearly higher": 3}, "in_PBE0-D3(BJ)": {"bonds_to_the_centre": [{"ligand": "H", "count": 1, "distances_Å": {"Mn–H": 1.561}, "bond_order": 0.48, "relaxed_force_constant_N_per_m": 208, "ligand's_intrinsic_charge_e": -0.17}, {"ligand": "CO", "count": 5, "distances_Å": {"Mn–C": 1.829}, "bond_order": 0.76, "relaxed_force_constant_N_per_m": 269, "ligand's_intrinsic_charge_e": -0.04}], "angles_degrees": {"C–Mn–C": [89, 97, 166], "C–Mn–H": [83, 180]}, "centre's_charge_e": {"intrinsic": 0.4, "Bader": 0.93}, "dipole_moment_D": 0.11, "highest_filled_level_eV": -7.88, "orbital_gap_eV": 6.81, "zero_point_energy_kJ_per_mol": 134.8, "entropy_at_298_K_J_per_mol_K": 431, "strongest_harmonic_infrared_bands_[cm⁻¹,km/mol]": [[497, 48], [638, 64], [711, 160], [768, 367], [2123, 4095]], "atoms_Å": "Mn 0.000 0.000 0.000; H -0.333 0.603 -1.401; C -0.259 1.725 0.552; O -0.432 2.810 0.837; C -1.809 -0.263 0.064; O -2.936 -0.401 0.049; C 1.712 0.438 -0.472; O 2.753 0.732 -0.817; C 0.162 -1.549 -0.959; O 0.250 -2.480 -1.603; C 0.389 -0.705 1.636; O 0.632 -1.144 2.657"}}, {"species": "MnH(CO)4", "name": "tetracarbonylhydridomanganese", "formula": "C4HMnO4", "spin": "singlet", "spins_tried": ["singlet", "triplet", "quintet"], "starts_relaxed": {"by the learned potential": 40, "by DFT, until clearly higher": 5}, "in_PBE0-D3(BJ)": {"bonds_to_the_centre": [{"ligand": "H", "count": 1, "distances_Å": {"Mn–H": 1.57}, "bond_order": 0.51, "relaxed_force_constant_N_per_m": 200, "ligand's_intrinsic_charge_e": -0.22}, {"ligand": "CO", "count": 3, "distances_Å": {"Mn–C": 1.83}, "bond_order": 0.78, "relaxed_force_constant_N_per_m": 256, "ligand's_intrinsic_charge_e": -0.07}, {"ligand": "CO", "count": 1, "distances_Å": {"Mn–C": 1.769}, "bond_order": 1.06, "relaxed_force_constant_N_per_m": 322, "ligand's_intrinsic_charge_e": -0.05}], "angles_degrees": {"C–Mn–C": [90, 93, 100, 159], "C–Mn–H": [79, 80, 92, 175]}, "centre's_charge_e": {"intrinsic": 0.5, "Bader": 0.97}, "dipole_moment_D": 1.62, "highest_filled_level_eV": -7.62, "orbital_gap_eV": 4.23, "zero_point_energy_kJ_per_mol": 109.3, "entropy_at_298_K_J_per_mol_K": 403, "strongest_harmonic_infrared_bands_[cm⁻¹,km/mol]": [[645, 97], [725, 60], [743, 67], [2091, 913], [2109, 2524]], "atoms_Å": "Mn 0.000 0.000 0.000; H -0.324 -1.233 0.916; C -1.192 0.756 1.165; O -1.897 1.164 1.957; C 1.072 -1.273 -0.761; O 1.747 -2.103 -1.144; C 0.268 1.395 -1.155; O 0.467 2.275 -1.849; C 1.337 0.503 1.044; O 2.193 0.808 1.733"}}, {"species": "CO", "name": "carbon monoxide", "formula": "CO", "smiles": "[C-]#[O+]", "spin": "singlet"}], "notes_on_the_results": {"doubts": ["CCSD(T) is unsure for MnH(CO)4, whose T1 diagnostic is 0.041."]}, "run_times": ["search over shapes, conformers and spins, with the learned potential OrbMol-v2, 3 runs (2 to 12 atoms): 11 to 80 s each on 4 vCPUs (AMD EPYC, Intel Xeon).", "PBE0-D3(BJ) relaxations and vibrations, in the DFT code (12 atoms): 724 s on 8 vCPUs (AMD EPYC).", "single points in four functionals, with PBE0's charges and bond orders, in the DFT code (12 atoms): 179 s on 8 vCPUs (AMD EPYC).", "PBE0-D3(BJ) relaxations and vibrations, in the DFT code, 2 runs (2 to 10 atoms): 6 to 1,569 s each on 4 vCPUs (AMD EPYC).", "single points in four functionals, with PBE0's charges and bond orders, in the DFT code, 2 runs (2 to 10 atoms): 9 to 696 s each on 4 vCPUs (AMD EPYC).", "CCSD(T) in a triple-zeta basis, and MP2 in a quadruple-zeta one, in the DFT code, 2 runs (10 to 12 atoms): 243 to 693 s each on 16 vCPUs (AMD EPYC).", "CCSD(T) in a triple-zeta basis, and MP2 in a quadruple-zeta one, in the DFT code (2 atoms): 3 s on 4 vCPUs (AMD EPYC).", "PBE0-D3(BJ) single points of the two unrelaxed fragments, in the DFT code (10 atoms): 45 s on 4 vCPUs (AMD EPYC)."]}